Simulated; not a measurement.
{"formula": "YVO3", "space_group": "P6_3cm", "property": "electric field gradients and quadrupole couplings", "method": {"name": "r²SCAN+U (U = 1 eV on V)", "program": "dft", "known_error": "In our tests on 74 crystals, none a known magnet or with a U, 83 quadrupole couplings lay typically 10% from the measured ones, but small ones can be far off, and in four salts with nearly degenerate d orbitals Fe's Mössbauer splittings were mostly 1.6 to 3 times too large."}, "notes": ["The gradients are for atoms at rest. Vzz is the tensor's principal value of largest size. A coupling is the size of eQVzz/h, for the isotope's tabulated quadrupole moment Q (Stone, IAEA, INDC(NDS)-0833, 2021). A site's number counts its element's sites in the structure's order.", "The remaining notes are on the crystal's structure and ground state.", "In our tests on oxides, the gap in r²SCAN with a U missed measured ones by 0.5 eV on average, and was about as often too wide as too narrow.", "r²SCAN+U can choose the wrong magnetic order, or give one to a crystal that really has none."], "caution": "The crystal's structure or ground state is in some doubt; see the notes after the results.", "structure": {"cell": {"a": 6.054, "c": 11.922}, "sites": [["Y", "2a", 0, 0, 0], ["Y", "4b", "1/3", "2/3", 0.0455], ["V", "6c", 0.3353, 0, 0.2768], ["O", "2a", 0, 0, 0.2927], ["O", "4b", "1/3", "2/3", 0.2497], ["O", "6c", 0.3048, 0, 0.1071], ["O", "6c", 0.3624, 0, 0.4343]], "relaxed_in": "r²SCAN+U (U = 1 eV on V)", "starting_structure": "a calculated one from the Alexandria database"}, "values": {"sites": {"Y1": {"Vzz_1e21_V_per_m2": 3.02, "asymmetry": 0.13}, "Y2": {"Vzz_1e21_V_per_m2": 6.6, "asymmetry": 0.09}, "V": {"Vzz_1e21_V_per_m2": -8.47, "asymmetry": 0.06, "Vzz_axis": "along c (towards a neighbouring O)", "isotope": "51V", "quadrupole_coupling_size_MHz": 10.6, "highest_NQR_line_MHz": 2.28}, "O1": {"Vzz_1e21_V_per_m2": -5.77, "asymmetry": 0.02, "isotope": "17O", "quadrupole_coupling_size_MHz": 3.57, "highest_NQR_line_MHz": 1.07}, "O2": {"Vzz_1e21_V_per_m2": -6.51, "asymmetry": 0.01, "isotope": "17O", "quadrupole_coupling_size_MHz": 4.03, "highest_NQR_line_MHz": 1.21}, "O3": {"Vzz_1e21_V_per_m2": 1.91, "asymmetry": 0.34, "isotope": "17O", "quadrupole_coupling_size_MHz": 1.18, "highest_NQR_line_MHz": 0.346}, "O4": {"Vzz_1e21_V_per_m2": -0.77, "asymmetry": 0.75, "isotope": "17O", "quadrupole_coupling_size_MHz": 0.476, "highest_NQR_line_MHz": 0.131}}}, "ground_state": {"method": "r²SCAN+U", "program": "dft", "energy_above_hull_meV_per_atom": 112, "magnetic_order": "antiferromagnetic", "kind_of_order_is_decided_in_this_method": false}, "notes_on_the_results": {"notes": ["Among the atoms of V, Vzz lies along 6 different directions.", "By Löwdin's projections, V's d orbitals hold 3.25 electrons, and dxy + dx²−y² − (dxz + dyz)/2 − dz² is −0.07, with z along the axis of Vzz. These counts move charge from anions to cations, so they compare only between sites with like neighbours, and to about 0.03 electron. A positive imbalance makes Vzz more positive, but uneven p orbitals, which aren't counted, often outweigh it.", "The gradients are those of the magnetic state, whose order, uneven filling of the orbitals or slight distortion can give a site a gradient or an asymmetry that the structure's symmetry forbids. Where it makes a site's atoms differ, the largest is given. Vzz runs from −8.47 to −7.90 at V and from −0.77 to −0.61 at O4. An NQR line leaves out the hyperfine field of that order, which would split it.", "The remaining notes are on the crystal's structure and ground state.", "The crystal lies 112 meV per atom above another structure of this formula, a measured one (COD 1531189) in space group Pnma.", "The magnetic order is undecided, since the lowest states are too close to rank with confidence.", "The gap depends on the order: in r²SCAN+U and on the same k-points, another state, with a net moment of 0.7 μB per formula unit, has a gap that is 0.09 eV narrower.", "In its magnetic order, a distortion shifts atoms by up to 0.02 Å, which is averaged out in the structure that is given.", "The electrons with a U may settle in several states, and this is the lowest that a search found in this cell."]}, "run_times": {"this_property": ["r²SCAN+U single point with electric field gradients (30 atoms, 144 k-points, spin-polarised): 2.2 min on 16 vCPUs (AMD EPYC).", "r²SCAN+U single point (30 atoms, 144 k-points, spin-polarised): 4.9 min on 16 vCPUs (Intel Xeon).", "Together these used 1.9 vCPU-hours."]}}